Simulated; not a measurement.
{"formula": "Ca2NiPtP2", "space_group": "Pmc2_1", "property": "plasma frequency and Fermi velocity", "method": {"name": "r²SCAN", "program": "The DFT code and BoltzTraP2 26.3.1", "known_error": "In our tests on 28 metals, its plasma frequencies missed the measured ones by 13% in the median and were mostly too high, most of all in the magnets Fe and FeSn, at 1.7 and 2.6 times the measured."}, "notes": ["BoltzTraP2 interpolated the bands from 400 irreducible k-points. The sums over the Fermi surface are at 300 K, without spin–orbit coupling. The plasma frequency is Drude's, unscreened. All electrons are taken to have one mean free path λ, which isn't calculated. Correlations that make electrons heavier are left out."], "caution": "Some of these results are doubtful; see the notes after them.", "values": {"plasma_frequency_eV": 1.05, "rms_fermi_velocity_1e5_m_per_s": 2.77, "resistivity_times_mean_free_path_1e-16_ohm_m2": 130, "lowest_plasma_frequency_eV": 0.67, "highest_plasma_frequency_eV": 1.31, "resistivity_times_mean_free_path_along_best_axis_1e-16_ohm_m2": 93.2, "resistivity_times_mean_free_path_along_worst_axis_1e-16_ohm_m2": 257}, "structure": {"cell": {"a": 4.354, "b": 8.1, "c": 6.357}, "sites": [["Ca", "2a", 0, 0.0937, 0], ["Ca", "2a", 0, 0.3731, 0.4536], ["Ni", "2b", 0.5, 0.3394, 0.0763], ["Pt", "2b", 0.5, 0.1616, 0.6924], ["P", "2b", 0.5, 0.1259, 0.3121], ["P", "2b", 0.5, 0.4367, 0.7599]], "relaxed_in": "r²SCAN", "starting_structure": "a calculated one, made by putting other elements into a structure from the Materials Project or the Crystallography Open Database and relaxing it with the learned potential PET-OMat"}, "ground_state": {"method": "r²SCAN", "program": "dft", "energy_above_hull_meV_per_atom": 7, "magnetic_order": "none"}, "notes_on_the_results": {"notes": ["The plasma frequency is 1.31 eV along c, 1.05 along b and 0.67 along a, with a root mean square of 1.05. On their own k-mesh, these sums have 0.10 states per eV and atom at the Fermi level.", "The resistivity times λ is 93.2 × 10⁻¹⁶ Ω m² along c, 119 along b and 257 along a, with a harmonic mean of 130.", "In this method it has few carriers, whose number rests on a slight overlap of the bands, so these figures are only rough."]}, "run_times": {"this_property": ["r²SCAN single point with band energies, 5 runs (12 atoms, 200 k-points): from 15 s (bands at 69 k-points) to 24 s (bands at 320 k-points) on 16 vCPUs (AMD EPYC), summing to 1.7 min.", "BoltzTraP2, band interpolation and Boltzmann transport, 3 runs (12 atoms): from 3 s (5 bands, 400 irreducible k-points) to 4 s (4 bands, 168 irreducible k-points) on 4 vCPUs (AMD EPYC), summing to 11 s.", "Together these used 28 vCPU-minutes."]}}